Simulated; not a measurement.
{"formula": "La2HfN2S2", "space_group": "I4/mmm", "property": "Seebeck coefficient against doping and temperature", "of": {"carriers": "holes"}, "method": {"name": "Boltzmann equation at a constant relaxation time, on r²SCAN's bands with spin–orbit coupling", "program": "The DFT code and BoltzTraP2 26.3.1", "known_error": "In our only tests with gaps over 1 eV in r²SCAN, on three oxides and TiCoSb, whose gaps reach 2.2 eV, it fell short of all 14 measured coefficients, typically by a third."}, "notes": ["BoltzTraP2 interpolated the bands from 109 k-points that symmetry leaves distinct, and misses further points near the edges by about 2 meV.", "Each mass is that of one parabolic band with as many holes and the same conductivity or Seebeck coefficient. Those are of the holes alone, and count the undoped crystal's own among them.", "While one sign of carrier conducts, the coefficient depends on how the relaxation time changes with energy, and not on its length. The second set of values has scattering in proportion to the density of states, which in doped crystals missed measurements by more, nearly always falling short, and sometimes had the wrong sign.", "Doping only moves the Fermi level in the static crystal's bands, which is crude at 10²¹ per cm³. Phonon drag and polarons are left out, and whether the crystal can be so doped or so heated isn't calculated.", "The remaining notes are on the crystal's structure and ground state.", "The gap in r²SCAN is typically 20 to 30% too narrow, by our tests.", "With spin–orbit coupling a gap in r²SCAN is usually too narrow, so it needn't be nearer the real one than the gap without."], "caution": "Some of these results are doubtful; see the notes after them.", "values": {"net_doping_per_cm3": [1e+18, 1e+19, 1e+20, 1e+21], "seebeck_coefficient_microvolt_per_K": {"300 K": [436, 246, 90, 29], "600 K": [529, 333, 150, 55], "900 K": [562, 387, 199, 79]}, "seebeck_coefficient_with_scattering_by_density_of_states_microvolt_per_K": {"300 K": [363, 179, 63, 14], "600 K": [469, 275, 107, 17], "900 K": [508, 328, 143, 23]}, "seebeck_coefficient_by_axis_microvolt_per_K": {"a": {"300 K": [437, 247, 90, 29], "600 K": [531, 334, 150, 55], "900 K": [564, 388, 200, 79]}, "c": {"300 K": [385, 193, 41, 20], "600 K": [472, 276, 107, 47], "900 K": [396, 341, 168, 88]}}, "conductivity_over_relaxation_time_1e18_per_ohm_m_s": {"300 K": [0.071, 0.7, 6.3, 39], "600 K": [0.063, 0.63, 5.8, 39], "900 K": [0.058, 0.56, 5.3, 38]}, "conductivity_over_relaxation_time_by_axis_1e18_per_ohm_m_s": {"a": {"300 K": [0.1, 1.0, 9.3, 59], "600 K": [0.093, 0.92, 8.5, 58], "900 K": [0.086, 0.83, 7.8, 56]}, "c": {"300 K": [0.0068, 0.061, 0.28, 1.3], "600 K": [0.0038, 0.036, 0.24, 1.3], "900 K": [0.003, 0.026, 0.2, 1.2]}}, "undoped_seebeck_coefficient_microvolt_per_K": {"600 K": 38, "900 K": 21}, "undoped_seebeck_coefficient_with_scattering_by_density_of_states_microvolt_per_K": {"600 K": 121, "900 K": 139}, "undoped_seebeck_coefficient_by_axis_microvolt_per_K": {"a": {"600 K": 84, "900 K": 64}, "c": {"600 K": -697, "900 K": -637}}, "undoped_conductivity_over_relaxation_time_1e18_per_ohm_m_s": {"600 K": 0.00027, "900 K": 0.014}, "undoped_conductivity_over_relaxation_time_by_axis_1e18_per_ohm_m_s": {"a": {"600 K": 0.00038, "900 K": 0.019}, "c": {"600 K": 4.8e-05, "900 K": 0.0025}}, "undoped_carriers_of_each_sign_per_cm3": {"600 K": 2200000000000000.0, "900 K": 1.3e+17}, "fermi_level_below_the_valence_band_top_eV": {"300 K": [-0.06, 0.0, 0.11, 0.43], "600 K": [-0.19, -0.07, 0.09, 0.42], "900 K": [-0.34, -0.16, 0.05, 0.4]}, "conductivity_mass_in_electron_masses": {"300 K": [0.39, 0.4, 0.45, 0.71], "600 K": [0.45, 0.45, 0.49, 0.72], "900 K": [0.5, 0.5, 0.54, 0.74]}, "seebeck_mass_in_electron_masses": {"300 K": [0.64, 0.66, 0.68, 0.98], "600 K": [0.66, 0.66, 0.66, 0.92], "900 K": [0.68, 0.68, 0.69, 0.91]}, "highest_power_factor_over_relaxation_time_1e10_W_per_m_K2_s": {"300 K": 5.8, "600 K": 13, "900 K": 24}, "doping_at_that_power_factor_per_cm3": {"300 K": 5e+19, "600 K": 9e+19, "900 K": 9e+20}, "seebeck_coefficient_at_that_power_factor_microvolt_per_K": {"300 K": 134, "600 K": 158, "900 K": 84}, "with_a_coefficient_of_at_least_100_microvolt_per_K": {"highest_power_factor_over_relaxation_time_1e10_W_per_m_K2_s": {"900 K": 23}, "doping_at_that_power_factor_per_cm3": {"900 K": 5e+20}, "seebeck_coefficient_at_that_power_factor_microvolt_per_K": {"900 K": 100}}, "gap_of_these_bands_eV": 1.01}, "structure": {"cell": {"a": 4.246, "c": 14.727}, "sites": [["La", "4e", 0, 0, 0.381], ["Hf", "2a", 0, 0, 0], ["N", "4c", 0, 0.5, 0], ["S", "4e", 0, 0, 0.1766]], "relaxed_in": "r²SCAN", "starting_structure": "a calculated one from the Alexandria database"}, "ground_state": {"method": "r²SCAN", "program": "dft", "energy_above_hull_meV_per_atom": 12, "magnetic_order": "none"}, "notes_on_the_results": {"notes": ["The undoped crystal's own electrons and holes change the coefficient by 10 μV/K or more up to 10¹⁸ per cm³ at 900 K, and the second set's often at heavier doping and lower temperature too. Those values hang on the gap, and on giving electrons and holes the same relaxation time. r²SCAN usually makes a gap too narrow. HSE06 gives these bands a gap of 1.62 eV.", "The bands have a gap of 1.01 eV, against a gap of 1.16 eV without spin–orbit coupling. r²SCAN puts empty f bands too low and filled ones too high, so these results would be unreliable if the narrow f bands of La lay near a band edge, which this calculation doesn't tell.", "Within 0.3 eV of their top, the valence bands have maxima at Γ (one valley) and at Γ (one valley, 0.27 eV lower).", "The undoped values hang on the gap, and the coefficient above all on the assumption that electrons and holes have the same relaxation time. At 600 K they hold only for a perfect crystal, since a real one's defects can outnumber so few carriers. At 300 K the gap is too wide for the sums to give them.", "The values without an axis are for grains of all orientations side by side. It can conduct under 5% as well along c as it does at best, so the coefficient there is of little use, and a few carriers of the other sign can set it.", "The highest power factor is sought among the dopings of 10¹⁷ to 10²¹ per cm³ that give the coefficient the carriers' own sign, and leave the Fermi level within 0.5 eV of the gap. At 900 K its coefficient is under 100 μV/K in size, so the carriers' own conduction of heat would leave a poor thermoelectric."]}, "run_times": {"this_property": ["r²SCAN+SOC single point with band energies, 3 runs (7 atoms, 64 k-points): from 7 s (bands at 44 k-points) to 19 s (bands at 51 k-points) on 16 vCPUs, summing to 38 s.", "BoltzTraP2, band interpolation and Boltzmann transport (7 atoms, 8 bands, 109 irreducible k-points): 5 s on 4 vCPUs (AMD EPYC).", "BoltzTraP2, band interpolation and search for valleys (7 atoms, 8 bands, 109 irreducible k-points): 3 s on 4 vCPUs (AMD EPYC).", "Together these used 11 vCPU-minutes."]}}